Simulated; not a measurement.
{"formula": "MnNiGa2", "space_group": "P4/mmm", "property": "Bader charges", "method": {"name": "r²SCAN, with Bader's analysis of the density", "program": "our DFT code", "known_error": "In our tests on over 100 crystals, our DFT code's and VASP's mean charges of an element differed by 0.01 e in the median, and by about 0.3 e at most, in perchlorates, where our DFT code's match a calculation with all the electrons."}, "notes": ["A Bader charge is not an oxidation state: in a salt it's usually smaller, and in an alloy it also counts how the atoms share the space.", "Our own script averages the atoms' charges, and gives any maximum of the density on a bond between two like atoms of a non-metal or metalloid to those atoms.", "Electrons between the atoms, as in an electride, count as an atom's unless the density has a maximum there.", "The remaining notes are on the crystal's structure and ground state.", "r²SCAN can give a metal moments that are too large, or that the real one lacks, and can choose the wrong order."], "structure": {"cell": {"a": 2.775, "c": 6.706}, "sites": [["Mn", "1a", 0, 0, 0], ["Ni", "1b", 0, 0, 0.5], ["Ga", "2h", 0.5, 0.5, 0.2693]], "relaxed_in": "r²SCAN", "starting_structure": "a calculated one from the Alexandria database"}, "values": {"mean_charges_e": {"Mn": 0.3, "Ni": -0.35, "Ga": 0.03}, "mean_basin_volumes_Å3": {"Mn": 12.5, "Ni": 12.2, "Ga": 13.5}}, "ground_state": {"method": "r²SCAN", "program": "our DFT code", "energy_above_hull_meV_per_atom": 62, "magnetic_order": "ferromagnetic"}, "run_times": {"this_property": ["Our DFT code, r²SCAN single point with Bader charges (4 atoms, 4,056 k-points, spin-polarised): 62 s on 4 vCPUs (AMD EPYC)."]}}